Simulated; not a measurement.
{"formula": "Cu2InAlSe3S", "space_group": "P1", "property": "band gap", "method": {"name": "HSE06, without phonons or spin–orbit coupling, but for the values that name the coupling", "program": "dft", "known_error": "In our tests on 80 compounds of Cu or Ag, HSE06 missed the measured gap by 0.35 eV on average, and was usually too narrow."}, "values": {"band_gap_eV": 1.59, "gap_type": "direct", "valence_top_at": "Γ", "conduction_bottom_at": "Γ", "least_direct_gap_eV": 1.59, "band_gap_with_spin_orbit_eV": 1.58}, "structure": {"cell": {"a": 5.62, "b": 5.626, "c": 6.855, "alpha": 113.94, "beta": 113.94, "gamma": 90.16}, "sites": [["Cu", "1a", 0, 0, 0], ["Cu", "1a", 0.2374, 0.7029, 0.472], ["In", "1a", 0.7251, 0.2295, 0.4848], ["Al", "1a", 0.4758, 0.473, 0.9921], ["Se", "1a", 0.1289, 0.624, 0.7517], ["Se", "1a", 0.5946, 0.0918, 0.7514], ["Se", "1a", 0.8626, 0.8275, 0.2236], ["S", "1a", 0.3441, 0.3604, 0.2231]], "relaxed_in": "r²SCAN", "starting_structure": "a calculated one from the Open Quantum Materials Database"}, "ground_state": {"method": "r²SCAN", "program": "dft", "energy_above_hull_meV_per_atom": 24, "band_gap_eV": 0.8, "magnetic_order": "none"}, "notes_on_the_results": {"notes": ["The gap with spin–orbit coupling is HSE06's, less the 0.01 eV that the coupling takes from the gap in r²SCAN on this structure."]}, "run_times": {"this_property": ["HSE06 single point (8 atoms, 100 k-points): 23 s on 16 vCPUs (AMD EPYC).", "r²SCAN+SOC single point with band energies (8 atoms, 100 k-points, with a search for the band edges over many further k-points): 41 s on 16 vCPUs (AMD EPYC).", "Together these used 17 vCPU-minutes.", "Of these, the runs added for a study of the band edges with spin–orbit coupling (methods run: r²SCAN+SOC) used 11 vCPU-minutes.", "A calculation may also rest on runs that weren't added for it."]}}